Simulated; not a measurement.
{"formula": "Ba2Pd4AgGa3", "space_group": "P-4m2", "property": "plasma frequency and Fermi velocity", "method": {"name": "r²SCAN", "program": "The DFT code and BoltzTraP2 26.3.1", "known_error": "In our tests on 28 metals, its plasma frequencies missed the measured ones by 13% in the median and were mostly too high, most of all in the magnets Fe and FeSn, at 1.7 and 2.6 times the measured."}, "notes": ["BoltzTraP2 interpolated the bands from 605 irreducible k-points. The sums over the Fermi surface are at 300 K, without spin–orbit coupling. The plasma frequency is Drude's, unscreened. All electrons are taken to have one mean free path λ, which isn't calculated. Correlations that make electrons heavier are left out."], "values": {"plasma_frequency_eV": 4.25, "rms_fermi_velocity_1e5_m_per_s": 5.67, "resistivity_times_mean_free_path_1e-16_ohm_m2": 16.3, "lowest_plasma_frequency_eV": 3.06, "highest_plasma_frequency_eV": 4.74, "resistivity_times_mean_free_path_along_best_axis_1e-16_ohm_m2": 13.2, "resistivity_times_mean_free_path_along_worst_axis_1e-16_ohm_m2": 30.6}, "structure": {"cell": {"a": 4.536, "c": 10.478}, "sites": [["Ba", "2g", 0, 0.5, 0.248], ["Pd", "1a", 0, 0, 0], ["Pd", "1b", 0.5, 0.5, 0], ["Pd", "2g", 0, 0.5, 0.6416], ["Ag", "1c", 0.5, 0.5, 0.5], ["Ga", "1d", 0, 0, 0.5], ["Ga", "2g", 0, 0.5, 0.8886]], "relaxed_in": "r²SCAN", "starting_structure": "a calculated one from the Alexandria database"}, "ground_state": {"method": "r²SCAN", "program": "dft", "energy_above_hull_meV_per_atom": 74, "magnetic_order": "none"}, "notes_on_the_results": {"notes": ["The plasma frequency is 4.74 eV in the ab plane and 3.06 along c, with a root mean square of 4.25. On their own k-mesh, these sums have 0.46 states per eV and atom at the Fermi level.", "The resistivity times λ is 13.2 × 10⁻¹⁶ Ω m² in the ab plane and 30.6 along c, with a harmonic mean of 16.3."]}, "run_times": {"this_property": ["r²SCAN single point with band energies (10 atoms, 196 k-points, bands at 50 k-points): 37 s on 4 vCPUs (AMD EPYC).", "r²SCAN single point with band energies, 6 runs (10 atoms, 196 k-points): from 13 s (bands at 252 k-points) to 44 s (bands at 320 k-points) on 16 vCPUs (AMD EPYC), summing to 2.9 min.", "BoltzTraP2, band interpolation and Boltzmann transport, 4 runs (10 atoms, 9 bands): from 5 s (50 irreducible k-points) to 7 s (605 irreducible k-points) on 4 vCPUs (AMD EPYC), summing to 23 s.", "Together these used 50 vCPU-minutes."]}}